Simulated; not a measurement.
{"formula": "Zn2MnAl3S8", "space_group": "R-3m", "property": "electric field gradients and quadrupole couplings", "method": {"name": "r²SCAN", "program": "dft", "known_error": "In our tests on 74 crystals, none a known magnet or with a U, 83 quadrupole couplings lay typically 10% from the measured ones, but small ones can be far off, and in four salts with nearly degenerate d orbitals Fe's Mössbauer splittings were mostly 1.6 to 3 times too large."}, "notes": ["The gradients are for atoms at rest. Vzz is the tensor's principal value of largest size. A coupling is the size of eQVzz/h, for the isotope's tabulated quadrupole moment Q (Stone, IAEA, INDC(NDS)-0833, 2021). A site's number counts its element's sites in the structure's order.", "The gradients are those of the magnetic state, whose order, uneven filling of the orbitals or slight distortion can give a site a gradient or an asymmetry that the structure's symmetry forbids. Where it makes a site's atoms differ, the largest is given. An NQR line leaves out the hyperfine field of that order, which would split it.", "The remaining notes are on the crystal's structure and ground state.", "Without a U, r²SCAN can turn an insulating sulfide or selenide with moments into a metal, as r²SCAN did GaV₄S₈ in our tests, though most such metals had no gap in HSE06 either.", "r²SCAN can give a metal moments that are too large, or that the real one lacks, and can choose the wrong order."], "caution": "Some of these results are doubtful; see the notes after them.", "values": {"sites": {"Zn": {"Vzz_1e21_V_per_m2": -0.37, "asymmetry": 0.0, "isotope": "67Zn", "quadrupole_coupling_size_MHz": 1.08, "highest_NQR_line_MHz": 0.325}, "Mn": {"Vzz_1e21_V_per_m2": -0.07, "asymmetry": 0.0, "isotope": "55Mn", "quadrupole_coupling_size_MHz": 0.534, "highest_NQR_line_MHz": 0.16}, "Al": {"Vzz_1e21_V_per_m2": 0.2, "asymmetry": 0.5, "Vzz_axis": "at 69° to its shortest bond (to S)", "isotope": "27Al", "quadrupole_coupling_size_MHz": 0.707, "highest_NQR_line_MHz": 0.203}, "S1": {"Vzz_1e21_V_per_m2": 2.99, "asymmetry": 0.0, "isotope": "33S", "quadrupole_coupling_size_MHz": 5.02, "highest_NQR_line_MHz": 2.51}, "S2": {"Vzz_1e21_V_per_m2": 2.83, "asymmetry": 0.45, "isotope": "33S", "quadrupole_coupling_size_MHz": 4.75, "highest_NQR_line_MHz": 2.45}}}, "structure": {"cell": {"a": 7.101, "c": 17.364}, "sites": [["Zn", "6c", 0, 0, 0.3755], ["Mn", "3a", 0, 0, 0], ["Al", "9d", 0.5, 0, 0.5], ["S", "6c", 0, 0, 0.241], ["S", "18h", 0.1554, 0.8446, 0.0879]], "relaxed_in": "r²SCAN", "starting_structure": "a calculated one, made by putting other elements into a structure from the Materials Project or the Crystallography Open Database and relaxing it with the learned potential PET-OMat"}, "ground_state": {"method": "r²SCAN", "program": "dft", "energy_above_hull_meV_per_atom": 13, "magnetic_order": "ferromagnetic"}, "notes_on_the_results": {"notes": ["By Löwdin's projections, Al's p orbital along the axis of Vzz holds 0.57 electrons, and the two across it 0.57 each on average. These counts move charge from anions to cations, so they compare only between sites with like neighbours, and to about 0.03 electron. In our tests an imbalance of under 0.2 electron followed the gradient poorly.", "At Zn, Mn, S1 and S2, a coarser mesh of k-points may change the gradient by up to a quarter, or by 0.04 × 10²¹ V/m² where it is small.", "The remaining notes are on the crystal's structure and ground state.", "The Mn ions lie on a symmetry axis and, by a rough count from the net moment, may have their d level partly filled. Uniform strains that split it led to no clearly lower state, but no run started from a Jahn–Teller distortion that alternates from ion to ion. So r²SCAN could have missed a gap that needs such a distortion, or an order of the orbitals or charges.", "The ground state's Fermi level lies about 0.4 eV below a gap of about 0.4 eV, with 1 hole between them for every 14 atoms."]}, "run_times": {"this_property": ["r²SCAN single point with electric field gradients, 2 runs (14 atoms, spin-polarised): 29 s (7×7×7 k-mesh) and 33 s (9×9×9 k-mesh) on 16 vCPUs (AMD EPYC).", "r²SCAN single point (14 atoms, 8×8×8 k-mesh, spin-polarised): 28 s on 16 vCPUs (AMD EPYC).", "Together these used 24 vCPU-minutes."]}}